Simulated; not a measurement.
{"formula": "Hf2ZrNi4As4", "space_group": "Pm", "property": "plasma frequency and Fermi velocity", "method": {"name": "r²SCAN", "program": "The DFT code and BoltzTraP2 26.3.1", "known_error": "In our tests on 28 metals, its plasma frequencies missed the measured ones by 13% in the median and were mostly too high, most of all in the magnets Fe and FeSn, at 1.7 and 2.6 times the measured."}, "notes": ["BoltzTraP2 interpolated the bands from 819 irreducible k-points. The sums over the Fermi surface are at 300 K, without spin–orbit coupling. The plasma frequency is Drude's, unscreened. All electrons are taken to have one mean free path λ, which isn't calculated. Correlations that make electrons heavier are left out."], "caution": "Some of these results are doubtful; see the notes after them.", "values": {"plasma_frequency_eV": 1.03, "rms_fermi_velocity_1e5_m_per_s": 2.13, "resistivity_times_mean_free_path_1e-16_ohm_m2": 108, "lowest_plasma_frequency_eV": 0.78, "highest_plasma_frequency_eV": 1.18, "resistivity_times_mean_free_path_along_best_axis_1e-16_ohm_m2": 77.8, "resistivity_times_mean_free_path_along_worst_axis_1e-16_ohm_m2": 176}, "structure": {"cell": {"a": 6.393, "b": 3.802, "c": 7.194, "beta": 90.16}, "sites": [["Hf", "1a", 0, 0, 0], ["Hf", "1a", 0.4906, 0, 0.866], ["Zr", "1b", 0.5421, 0.5, 0.4871], ["Ni", "1a", 0.4012, 0, 0.2367], ["Ni", "1a", 0.8774, 0, 0.6225], ["Ni", "1b", 0.1702, 0.5, 0.7397], ["Ni", "1b", 0.6572, 0.5, 0.1162], ["As", "1a", 0.2437, 0, 0.5487], ["As", "1a", 0.7843, 0, 0.3033], ["As", "1b", 0.2775, 0.5, 0.0773], ["As", "1b", 0.788, 0.5, 0.8011]], "relaxed_in": "r²SCAN", "starting_structure": "a calculated one from the Open Quantum Materials Database"}, "ground_state": {"method": "r²SCAN", "program": "dft", "energy_above_hull_meV_per_atom": 21, "magnetic_order": "none"}, "notes_on_the_results": {"notes": ["The plasma frequency is 1.18 eV along b, 1.07 at 13° from [10−1] and 0.78 at 20° from [101], with a root mean square of 1.03. On their own k-mesh, these sums have 0.14 states per eV and atom at the Fermi level.", "The resistivity times λ is 77.8 × 10⁻¹⁶ Ω m² along b, 108 at 15° from [10−1] and 176 at 22° from [101], with a harmonic mean of 108.", "In this method it has few carriers, whose number rests on a slight overlap of the bands, so these figures are only rough."]}, "run_times": {"this_property": ["r²SCAN single point with band energies, 5 runs (11 atoms, 240 k-points): from 19 s (bands at 124 k-points) to 54 s (bands at 819 k-points) on 16 vCPUs (AMD EPYC), summing to 3.2 min.", "BoltzTraP2, band interpolation and Boltzmann transport, 3 runs (11 atoms, 4 bands): from 3 s (124 irreducible k-points) to 4 s (819 irreducible k-points) on 4 vCPUs (AMD EPYC), summing to 10 s.", "Together these used 52 vCPU-minutes."]}}